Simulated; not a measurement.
{"formula": "YIr3Si2", "space_group": "P6/mmm", "property": "plasma frequency and Fermi velocity", "method": {"name": "r²SCAN", "program": "The DFT code and BoltzTraP2 26.3.1", "known_error": "In our tests on 28 metals, its plasma frequencies missed the measured ones by 13% in the median and were mostly too high, most of all in the magnets Fe and FeSn, at 1.7 and 2.6 times the measured."}, "notes": ["BoltzTraP2 interpolated the bands from 2808 irreducible k-points. The sums over the Fermi surface are at 300 K, without spin–orbit coupling. The plasma frequency is Drude's, unscreened. All electrons are taken to have one mean free path λ, which isn't calculated. Correlations that make electrons heavier are left out."], "caution": "The crystal's structure or ground state is in some doubt; see the notes after the results.", "structure": {"cell": {"a": 5.52, "c": 3.664}, "sites": [["Y", "1a", 0, 0, 0], ["Ir", "3g", 0.5, 0, 0.5], ["Si", "2c", "1/3", "2/3", 0]], "relaxed_in": "r²SCAN", "starting_structure": "a calculated one from the Alexandria database"}, "values": {"plasma_frequency_eV": 5.47, "rms_fermi_velocity_1e5_m_per_s": 8.02, "resistivity_times_mean_free_path_1e-16_ohm_m2": 14.5, "lowest_plasma_frequency_eV": 3.43, "highest_plasma_frequency_eV": 8.14, "resistivity_times_mean_free_path_along_best_axis_1e-16_ohm_m2": 7.4, "resistivity_times_mean_free_path_along_worst_axis_1e-16_ohm_m2": 27.8}, "ground_state": {"method": "r²SCAN", "program": "dft", "energy_above_hull_meV_per_atom": 68, "magnetic_order": "none"}, "notes_on_the_results": {"notes": ["The plasma frequency is 3.43 eV in the ab plane and 8.14 along c, with a root mean square of 5.47. On their own k-mesh, these sums have 0.29 states per eV and atom at the Fermi level.", "The resistivity times λ is 27.8 × 10⁻¹⁶ Ω m² in the ab plane and 7.40 along c, with a harmonic mean of 14.5.", "The remaining notes are on the crystal's structure and ground state.", "Another structure of this formula, one built by analogy with a form of CeIr₃Si₂, in space group Imma, lies 37 meV per atom below the crystal."]}, "run_times": {"this_property": ["r²SCAN single point with band energies, 6 runs (6 atoms, 539 k-points): from 12 s (bands at 84 k-points) to 22 s (bands at 320 k-points) on 4 vCPUs (Intel Xeon), summing to 1.8 min.", "r²SCAN single point with band energies, 4 runs (6 atoms, 539 k-points): from 4 s (bands at 429 k-points) to 13 s (bands at 1,404 k-points) on 16 vCPUs, summing to 35 s.", "BoltzTraP2, band interpolation and Boltzmann transport, 5 runs (6 atoms, 4 bands): from 8 s (429 irreducible k-points) to 82 s (2,808 irreducible k-points) on 4 vCPUs (AMD EPYC), summing to 2.1 min.", "Together these used 25 vCPU-minutes."]}}